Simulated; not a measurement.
{"formula": "Ag2Mo2O7", "space_group": "P-1", "property": "the electronic and static permittivities, Born charges and optical vibrations at Γ", "method": {"name": "the dielectric response, starting from the crystal as relaxed in r²SCANh", "program": "our DFT code", "run_in": "r²SCANh", "as_run": ["Our DFT code calculated the response to a field and the vibrations at Γ by perturbation theory in r²SCANh, for the relaxed crystal. The force constants come from a coarser k-mesh than usual, and are corrected by the change that r²SCAN shows between the two."], "by_quantity": ["birefringence: r²SCANh, of the electrons alone, at long wavelengths; in size", "refractive index: r²SCANh, of the electrons alone, at long wavelengths"], "in_general": "Perturbation theory gives the electronic permittivity and, except in most magnets, the Born charges. Where it can't take the ground state's functional, another stands in. Harmonic vibrations give the ions' part. Against measurements, r²SCAN's electronic permittivity was typically 5% off (HSE06's 2%), at worst 31% high or 66% low, and the top frequency 3%. Across 120 crystals, r²SCAN's static permittivity was typically 4% off below 20, and 21% above. Our DFT code gives the electrons' response and force constants. A repeat uses VASP. Our own scripts take slopes where runs give only forces or Berry phases, impose symmetry and sum rules, find the modes, and apply Gonze and Lee's formulas."}, "notes": ["Our DFT code calculated the response to a field and the vibrations at Γ by perturbation theory in r²SCANh, for the relaxed crystal. The force constants come from a coarser k-mesh than usual, and are corrected by the change that r²SCAN shows between the two."], "values": {"electronic_permittivity": 4.83, "static_permittivity": 15.7, "refractive_index": 2.198, "birefringence": 0.187, "lowest_optical_vibration_at_Γ_in_cm⁻¹": 40, "highest_vibration_at_Γ_without_the_longitudinal_shift_in_cm⁻¹": 955, "highest_vibration_at_Γ_with_the_longitudinal_shift_in_cm⁻¹": 976}, "structure": {"cell": {"a": 6.052, "b": 7.535, "c": 7.683, "alpha": 111.3, "beta": 92.69, "gamma": 113}, "sites": [["Ag", "2i", 0.2143, 0.2201, 0.2312], ["Ag", "2i", 0.2287, 0.7338, 0.542], ["Mo", "2i", 0.2397, 0.7281, 0.0415], ["Mo", "2i", 0.3285, 0.3253, 0.7488], ["O", "2i", 0.0751, 0.3801, 0.8942], ["O", "2i", 0.1389, 0.7499, 0.8387], ["O", "2i", 0.1669, 0.0569, 0.6689], ["O", "2i", 0.2485, 0.3907, 0.5677], ["O", "2i", 0.359, 0.6402, 0.2669], ["O", "2i", 0.3723, 0.9857, 0.2146], ["O", "2i", 0.4968, 0.3359, 0.0329]], "relaxed_in": "r²SCANh", "starting_structure": "a measured one from the Crystallography Open Database"}, "notes_on_the_results": {"notes": ["Electronic permittivity ε∞, with the ions held: principal values of 4.46, 4.76 and 5.28, with a mean of 4.83. Well below the gap and above the vibrations, the mean gives a refractive index of 2.198, and the birefringence is 0.187.", "Born charges in e, as means over directions, with their range over an element's sites: Ag +1.35 to +1.44, Mo +5.51 to +5.72, O −2.73 to −1.47.", "Static permittivity, with the ions free and the cell held: principal values of 9.86, 14.9 and 22.3, with a mean of 15.7. Of the 10.8 that the ions add to the mean, 2.50 comes from the vibration at 63 cm⁻¹ (kinetic energy 70% Ag, 16% Mo and 14% O), 1.45 from that at 221 cm⁻¹ (83% O and 12% Mo) and 1.10 from that at 54 cm⁻¹ (81% Ag and 11% Mo). The lowest vibration that adds 0.1 or more is at 45 cm⁻¹ (95% Ag), and adds 0.54. The polar vibrations' mean frequency, weighted by what each adds and taken over inverse squares, is 85 cm⁻¹.", "Optical vibrations at Γ, without the longitudinal shift, run from 40 to 955 cm⁻¹, and number 63. The lowest one's kinetic energy is 89% Ag, and the highest one's 89% O and 11% Mo. With the field that a long polar wave brings, the highest frequency in any direction is 976 cm⁻¹."]}, "run_times": {"this_calculation": ["Our DFT code, r²SCANh DFPT Γ-point phonons with their ground state (22 atoms, 18 k-points): 95 min on 16 vCPUs (Intel Xeon).", "Our DFT code, r²SCAN DFPT Γ-point phonons with their ground state (22 atoms, 18 k-points): 76 s on 4 vCPUs (AMD EPYC 9R45).", "Our DFT code, r²SCAN DFPT Γ-point phonons with their ground state (22 atoms, 64 k-points): 2.3 min on 16 vCPUs (Intel Xeon).", "Our DFT code, r²SCANh single point (22 atoms, 18 k-points): 26 s on 16 vCPUs (Intel Xeon).", "Our DFT code, r²SCANh DFPT permittivity and Born charges with their ground state (22 atoms, 18 k-points): 8.1 min on 16 vCPUs (AMD EPYC).", "Together these used 28 vCPU-hours."]}}